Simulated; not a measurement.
{"formula": "CAs2O5", "space_group": "P1", "property": "band gap", "method": {"name": "HSE06, without phonons or spin–orbit coupling, but for the values that name the coupling", "program": "dft", "known_error": "In our tests on crystals other than halides to which it gave 4 to 6 eV, HSE06 missed 14 measured band gaps by 0.4 eV on average, nearly always too narrow, and 28 edges of absorption by as much, either way."}, "notes": ["HSE06's band edges were sought on its k-mesh, at points where the ground state's bands lie at or near their edges, and where its own levels pointed to a narrower gap. So a place that symmetry doesn't fix is usually taken from those bands, and is only rough.", "Coordinates of k are in the reciprocal axes of the conventional cell."], "caution": "The crystal's structure or ground state is in some doubt; see the notes after the results.", "values": {"band_gap_eV": 5.36, "gap_type": "indirect", "valence_top_at": "zone-boundary point k = (0.5, −0.5, 0)", "conduction_bottom_at": "near k = (−0.3, 0.42, 0.49)", "least_direct_gap_eV": 5.44, "least_direct_gap_at": "near k = (−0.38, 0.5, 0.5)", "band_gap_with_spin_orbit_eV": 5.33}, "structure": {"cell": {"a": 4.555, "b": 4.905, "c": 5.516, "alpha": 93.15, "beta": 98.22, "gamma": 112.85}, "sites": [["C", "1a", 0, 0, 0], ["As", "1a", 0.0917, 0.5848, 0.6876], ["As", "1a", 0.4907, 0.0716, 0.3781], ["O", "1a", 0.0308, 0.7403, 0.9819], ["O", "1a", 0.2173, 0.2023, 0.1733], ["O", "1a", 0.1822, 0.9291, 0.5587], ["O", "1a", 0.6793, 0.4418, 0.5317], ["O", "1a", 0.7879, 0.0506, 0.8745]], "relaxed_in": "r²SCAN+rVV10", "starting_structure": "a calculated one from the Alexandria database"}, "ground_state": {"method": "r²SCAN+rVV10", "program": "dft", "energy_above_hull_meV_per_atom": 57, "band_gap_eV": 4.42, "magnetic_order": "none"}, "notes_on_the_results": {"notes": ["The gap with spin–orbit coupling is HSE06's, less the 0.03 eV that the coupling takes from the gap in r²SCAN on this structure.", "The remaining notes are on the crystal's structure and ground state.", "The crystal's relaxation moved far from the starting structure."]}, "run_times": {"this_property": ["HSE06 single point with band energies (8 atoms, 48 k-points, bands at 8 k-points): 12 s on 16 vCPUs (AMD EPYC).", "r²SCAN single point (8 atoms, 100 k-points): 9 s on 4 vCPUs (AMD EPYC).", "r²SCAN single point (8 atoms, 378 k-points): 8 s on 16 vCPUs (AMD EPYC).", "r²SCAN single point with band energies (8 atoms, 100 k-points, bands at 276 k-points): 7 s on 16 vCPUs (AMD EPYC).", "r²SCAN single point with band energies, 2 runs (8 atoms, 100 k-points): 9 s (bands at 15 k-points) and 13 s (bands at 74 k-points) on 4 vCPUs (AMD EPYC).", "r²SCAN+SOC single point with band energies (8 atoms, 100 k-points, with a search for the band edges over many further k-points): 16 s on 16 vCPUs (AMD EPYC).", "Together these used 14 vCPU-minutes.", "Of these, the runs added for a study of the band edges with spin–orbit coupling (methods run: r²SCAN, r²SCAN+SOC) used 10 vCPU-minutes.", "A calculation may also rest on runs that weren't added for it."]}}